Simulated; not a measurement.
{"formula": "C2H10As2N2O4", "space_group": "C2/c", "property": "point defect", "of": {"defect": "F on O's site", "site": ["O", "8f", 0.1612, 0.4979, 0.5163]}, "method": {"name": "r²SCAN+rVV10 supercell at one k-point, searched from several starting structures in PBEsol, relaxed in VASP, given its energies by single points in our DFT code, corrected for its size, and set against HSE06's band edges", "program": "VASP 6.6.1 for the supercells' structures, with our DFT code for their energies, our DFT code for the band edges and the permittivity, and pydefect 0.10.1 for the correction", "known_error": "Twenty donors' levels were 0.15 eV from measured ones on average, but the seven deeper than 0.1 eV were 0.4 off and the worst 1.4; formation energies were 0.5 eV off for Schottky and Frenkel pairs, nearly all in halides, and a like calculation of neutral oxygen vacancies was 0.8 eV off. All those tests but the oxygen vacancies' had VASP's energies for the supercells, and not our DFT code's. The cells weren't relaxed again in our DFT code, which would usually change the energies only slightly. A capture's relaxation and emission peak are more sensitive to that."}, "notes": ["Charges from +1 to −1 were calculated, in a supercell of 120 atoms whose images lie 11.3 Å apart. There, at one mean-value k-point, away from Γ, VASP relaxed 13 defect structures with PBEsol, and then, with r²SCAN+rVV10, the best at each charge that the defect held. A relaxation stops, often at its first step in the second functional, once it is predicted to gain under 4 meV more in the first or 8 meV in the second, and that gain is counted. One that runs out of steps may have up to 50 meV left. The size correction (after Kumagai and Oba) uses a static permittivity of 4.5 to 7.3 by axis. Of two sites it is on the one that is lowest at a charge of +1, by 0.39 eV in PBEsol. Its other charges were started only there, and on another site its levels may differ.", "The remaining notes are on the crystal's structure and ground state.", "The gap in r²SCAN+rVV10 is typically 20 to 30% too narrow, by our tests."], "caution": "Some of these results are doubtful; see the notes after them.", "values": {"host_band_gap_eV": 4.77, "stable_charges": [1, 0, -1], "transition_levels": [{"charges": "+1/0", "above_valence_band_eV": 2.44, "below_conduction_band_eV": 2.33}, {"charges": "0/-1", "above_valence_band_eV": 3.42, "below_conduction_band_eV": 1.35}], "formation_energy_with_fermi_level_at_valence_band_top_eV": {"+1": -1.05, "0": 1.4, "-1": 4.81}, "formation_energy_with_fermi_level_in_mid_gap_eV": 1.34, "growth_for_these_energies": {"chemical_potentials_from_elements_at_0_K_eV": {"F": -3.65, "O": -2.39}, "in_equilibrium_with": ["the phases into which the crystal would decompose, in its place", "elemental C", "solid (NH₄)₂CO₃·H₂O from OQMD", "solid H₂O from the Materials Project", "solid NH₄F from the Materials Project", "solid (NH₄)₄(CO₃)(HCO₃)₂·H₂O from the Materials Project"]}, "unpaired_electrons": {"+1": 0, "0": 1, "-1": 0}, "capture_of_a_carrier": {"charge_before": 0, "captures": "hole", "zero_phonon_line_eV": 2.44, "relaxation_energy_eV": 1.85, "mean_phonon_energy_meV": 53, "huang_rhys_factor": 34.9, "classical_barrier_to_nonradiative_capture_eV": 0.05, "emission_peak_if_radiative_eV": null, "emission_width_at_300_K_eV": null}}, "structure": {"cell": {"a": 17.807, "b": 4.656, "c": 12.819, "beta": 133.5}, "sites": [["C", "8f", 0.0412, 0.0017, 0.2473], ["H", "8f", 0.034, 0.1871, 0.6904], ["H", "8f", 0.0343, 0.193, 0.1918], ["H", "8f", 0.1514, 0.1834, 0.451], ["H", "8f", 0.1517, 0.1881, 0.9489], ["H", "8f", 0.2048, 0.0024, 0.401], ["As", "8f", 0.1661, 0.4746, 0.1547], ["O", "8f", 0.1612, 0.4979, 0.5163], ["O", "8f", 0.2008, 0.0973, 0.1981], ["N", "8f", 0.1438, -0.0003, 0.3956]], "relaxed_in": "r²SCAN+rVV10", "starting_structure": "a measured one from the Crystallography Open Database"}, "ground_state": {"method": "r²SCAN+rVV10", "program": "our DFT code", "energy_above_hull_meV_per_atom": 93, "magnetic_order": "none"}, "notes_on_the_results": {"notes": ["Aligned by the mean electrostatic potential, HSE06's valence-band top lies 0.45 eV below r²SCAN+rVV10's, and its conduction-band bottom 0.44 eV above r²SCAN+rVV10's, whose gap is 3.87 eV with the supercell's settings. Unless it is said below, a deep level stays put while those edges move, so its depth changes by that edge's shift.", "The formation energies and levels are from single points in our DFT code with r²SCAN+rVV10, at the same k-point, on the structures that VASP relaxed: the perfect cell's and the defect's at charges of +1, 0 and −1. The elements' energies are our DFT code's too, as the chemical potentials are. The structures, the spins, the orbitals that decide which states count and the relaxation that follows a capture are VASP's. So are r²SCAN's own gap and band edges above, and the energy by which the perfect crystal traps a carrier, which therefore compares only roughly with the energies here.", "At a charge of +1, it has 1 As at 1.84 Å and 2 H at 1.86 to 1.92 Å, where O had 3 H at 1.64 to 1.83 Å and 1 As at 1.72 Å (of which 1 H is now 2.45 Å away), and lies 0.5 Å off the site. At a charge of 0, with one unpaired electron and 71% of the atoms' spin on one As, it has 3 H at 1.50 to 1.85 Å, where O had 3 H at 1.64 to 1.83 Å and 1 As at 1.72 Å (of which 1 As is now 2.70 Å away), and lies 0.5 Å off the site. At a charge of −1, it has 2 H at 1.44 Å, where O had 3 H at 1.64 to 1.83 Å and 1 As at 1.72 Å (of which 1 H is now 2.14 Å away and 1 As is now 3.39 Å away), and lies 1.2 Å off the site, and one O atom has moved 0.7 Å towards the defect's site.", "By these energies the crystal can't form from H₂, N₂ and O₂ at 1000 K and 1 bar (−0.71 eV for H, −1.03 eV for N and −1.10 eV for O), so, of the growths that its competing phases allow, the one that needs the least of those gases is taken, whether or not it is the best. These energies put the crystal 93 meV per atom above its competing phases of other formulas, so it is taken as level with them, which narrows the chemical potentials' range or fixes them.", "At a charge of 0 the defect can capture a hole from the valence-band top, which frees 2.44 eV. The atoms then move, by 4.7 amu^½ Å in mass-weighted distance, and give 1.85 eV to phonons, so the emission peaks at 0.59 eV. Of that relaxation, 0.22 eV is the correction for the cell's size, mostly for the ions' polarisation beyond it. The motion and its forces are only those within the cell. By the forces that set off that motion, the phonons' mean energy is 53 meV, and so the Huang–Rhys factor is 35. That makes the band 0.74 eV wide at half its height in the cold, and 0.84 eV at 300 K. The two states' parabolas cross 0.05 eV up, which is the classical barrier to capture without light. Any error in HSE06's gap passes into these energies. Stiff modes rule the phonons' mean energy, so the Huang–Rhys factor is a lower bound. By these energies so much of what the capture frees goes to phonons that it would hardly give light, so its peak and width are only for information. The hole is taken from its band's edge, though by this method it first traps itself in this crystal, by 0.42 eV, which would lower the zero-phonon line by as much. In our tests in GaN, this method's emission peaks were 0.15 to 0.9 eV too low.", "With the Fermi level less than 1.05 eV above the valence-band top its energy is below zero, so it would form until it had pushed the Fermi level back. No growth is in equilibrium with so unstable a crystal. Its own atoms' chemical potentials are on average 0.09 eV higher than those that are used, and one element's may be many times that, which would shift the formation energies, but not the levels.", "Only the nearest neighbours are listed, so longer bonds may be left out. HSE06 often makes so wide a gap too narrow, by a few tenths of an eV or, in the widest, by over 2 eV, so levels may lie further from one edge or both than is given, and one just inside the true gap may be missed. The edges' error also passes into the formation energies of charged states, and of those with a shallow or localised carrier."]}, "run_times": {"this_property": ["Our DFT code, r²SCAN single point (40 atoms, 24 k-points): 20 s on 4 vCPUs (AMD EPYC).", "Our DFT code, r²SCAN single point (40 atoms, 120 k-points): 12 s on 16 vCPUs (AMD EPYC).", "Our DFT code, r²SCAN single point with band energies, 3 runs (40 atoms, 24 k-points): from 8 s (bands at 22 k-points) to 10 s (bands at 64 k-points) on 16 vCPUs (AMD EPYC), summing to 27 s.", "Our DFT code, HSE06 single point with band energies (40 atoms, 24 k-points, bands at 3 k-points): 2.0 min on 16 vCPUs (AMD EPYC).", "Our DFT code, r²SCAN single point with band energies (40 atoms, 60 k-points, bands at 4 k-points): 7 s on 16 vCPUs (AMD EPYC).", "Our DFT code, r²SCAN DFPT Γ-point phonons, permittivity and Born charges with their ground state (40 atoms, 24 k-points, further k-points of its own for the field's response): 40 s on 16 vCPUs (AMD EPYC).", "pydefect, finite-size charge corrections, 15 runs: 2 to 3 s each on 4 vCPUs, summing to 32 s.", "Our DFT code, r²SCAN+rVV10 single point, 4 runs (120 atoms, 1 k-point): from 27 s (charged cell) to 49 s (spin-polarised) on 4 vCPUs (Intel Xeon), summing to 2.3 min.", "Our DFT code, r²SCAN+rVV10 single point with band energies (40 atoms, 60 k-points, bands at 4 k-points): 33 s on 4 vCPUs (Intel Xeon).", "Its runs, timed or not, include those on the perfect crystal, and any on an element, but not those behind its hull of competing phases."]}}